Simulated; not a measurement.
{"property": "capture of carriers at a defect's level", "host": "wurtzite ZnO", "formula": "ZnO", "space_group": "P6_3mc", "defect": "Na on a site of Zn next to S on a site of O", "symbol": "Na_Zn–S_O", "level": "(+2/+1)", "series": ["Capture at the levels of Na_Zn–S_O in wurtzite ZnO", "Capture at the (+2/+1) level of Na_Zn in wurtzite ZnO, alone and with a neighbouring defect", "Capture at the (+2/+1) level of S_O in wurtzite ZnO, alone and with a neighbouring defect"], "method": "Every value is calculated by DFT, and not measured, in our plane-wave PAW DFT code. Each is under its method's name: the screened hybrid HSE06; DD-r²SCAN, which is r²SCAN with a share of 1/ε∞ = 0.229 of unscreened exact exchange; the middle-range hybrid HISS; or plain r²SCAN, whose gap is too narrow. The cell has 140 sites, on r²SCAN's lattice, with one mean-value k-point and smooth cutoffs centred on 510 eV (HSE06 and HISS) and 540 eV (DD-r²SCAN and r²SCAN). Each charge's start came from a search of many sites, shapes and spins in r²SCAN and HSE06, on an earlier build. HSE06 relaxed those starts. To find two states that a downhill path joins, one charge's structure is then given the other charge and relaxed. Each method relaxed both states at those spins, and followed each along the line through the minima, with closed shells kept unpolarised. Lower electronic states were searched for at both minima's structures, and not at the other points. The points take a looser SCF tolerance than the default, which moved a test's energy by under 0.2 meV. Where the carrier leaves its orbital on the defect, the difference of the two curves is extended as a straight line. Levels have Kumagai and Oba's correction (Phys. Rev. B 89, 195205), and count from that method's own band edges. The ions beyond the cell are added, as a second vibration that a point charge displaces, to the relaxation energies, Huang–Rhys factors, light, barriers and cross-sections. Cross-sections follow Alkauskas, Yan and Van de Walle (Phys. Rev. B 90, 075202), on each method's anharmonic curves. All take HSE06's electron–phonon coupling with the bands within 26 meV of the edge, uncorrected for the cell's charge, and a point charge's Sommerfeld factor at HSE06's harmonic mean mass. That analysis is by our own code. There is no spin–orbit coupling, dispersion term, vibrational entropy or narrowing of the gap by vibrations.", "lab_check": {"result": "This kind missed most of the marks that were set before it was compared with measurements. Only its levels passed. The figures are HSE06's, mostly for Si, Ge and GaN, and no gate oxide or silicon nitride was checked.", "levels": "Passed in HSE06 and DD-r²SCAN, and missed in the other two. 55 of 57 were found, and missed by 0.13 eV on average (10% of the gap), and by up to 0.67. DD-r²SCAN's missed by 0.13, HISS's by 0.18 and r²SCAN's by 0.28. Differences within a host missed by 0.14 eV, which is 90% of their mean size, though those over 0.2 eV had the right sign in 93% of pairs. The only three in oxides (Ga₂O₃ and ZnO) were all about 0.4 eV too shallow (34 to 71% of their depth). HSE06's gaps of GaN and AlN are 8% too narrow, and the other hybrids' 5 to 16% too wide. Oxides' gaps may be further off.", "relaxation_energies": "Missed. 20 were too large by 0.17 eV on average (53% of the measured mean), as an offset and not a factor, and the other hybrids' were larger still. In GaN about 0.07 eV of that comes from how the measured ones are defined. Changes within a host were good to 28%, and those over 0.1 eV had the right sign in 96% of pairs. Ten phonon energies were 37% too low, largely as they leave out the ions beyond the cell.", "light": "Missed. All 16 energies were too low, by 0.45 eV on average (17%; DD-r²SCAN's missed by 12% and HISS's by 11%) and by up to 1.3 in ZnO, though changes over 0.2 eV within a host all had the right sign. Ten widths in GaN were within 11% on average, but their order was unreliable.", "cross_sections": "Missed badly. 30 of 44 got a value. The 16 that release under three times their relaxation energy were off by a median factor of 10, and by up to 10⁵. The other 14 were off by a median factor of about 6,000, and by up to 10¹⁰ or more, nearly all too low, as were all 7 at attractive centres.", "barriers": "Missed. The cross-sections' own had a value for only 11, which missed by 0.02 eV on average, or as much as their size. Of the 16 classical barriers on the curves, 8 were under 0.1 eV, and the rest were 0.12 to 2.3 eV. So a high barrier or a small cross-section here doesn't show that the real capture is slow."}, "known_error": "A random sample, of 69 levels of 25 defects, was repeated in HSE06 in a cell about twice as large, at one k-point. In gaps over 2 eV the levels moved by 0.3% of the gap on average, the relaxation energies by 1.5% of their mean and the barriers by 5% of theirs. In narrower gaps those were 1.3%, 7% and 27%, the last mostly in a few cases. Cross-sections typically moved under twofold, but at worst by over 10⁵ (in Ge). By the later, fuller set of those repeats, about one in nine distances between the minima, and one in seven Huang–Rhys factors, moved by 10% or more. Searching 26 crossings in all coordinates changed their barriers by about 20% of their mean, and lowered 5 by over 0.1 eV. In a small cell, VASP's HSE06 repeated 172 sums of the two relaxation energies to 0.3% of their mean in the wider gaps, and to 0.5% in the narrower. In one more it ended in another electronic state, and was 55% higher. A barrier that rests on an extended curve is rough. Searching 61 defects again, with three times the random moves, found a lower state at 7 of their 183 stable charges (4%).", "definitions": "Q is the mass-weighted distance along the straight line from the higher charge's minimum (x = 0) to the lower's (x = 1). A charge's relaxation energy is its energy at the other's structure above its own minimum. Its phonon energy is from the cell's curvature along Q about that minimum, and its Huang–Rhys factor counts the phonons in its relaxation. A barrier on the curves is the least classical energy at which the two states meet, with the carrier at its band's edge. Tunnelling or a crossing off the line can make a real activation energy far lower, and a repulsive centre's field adds to it. Marcus's is (released − λ)²/4λ, for the mean relaxation energy λ, where the two are within twofold. A capture is inverted if it releases more than the final charge's relaxation energy. Light's energies are vertical ones, between the level and that band's edge. They're given where they lie in the gap and both charges keep the carrier on the defect, and don't show that it glows. A width is at half height, for a Gaussian. It takes one vibration along the line for all those in the cell, and so is narrower than they would give wherever soft and stiff ones both take part. A cross-section is for direct capture by many phonons alone, into one final structure, and is the coefficient over √(3kT/m), with the density-of-states mass. It leaves out capture through excited or hydrogen-like states, other vibrations, Auger capture and light, so a real one can be far larger. The carrier is taken to be in its band, though many oxides trap holes by themselves. A host's atom between the sites, with an empty site beside it, has sometimes just swung aside by about 1 Å, with its bonds whole. A small v is a vacancy.", "notes_with_values_in_HSE06_unless_they_name_another_method": ["Some of these results are doubtful; see the notes after them."], "band_gap_eV": {"HSE06": 2.54, "DD-r²SCAN": 3.35, "HISS": 3.46, "r²SCAN": 1.26}, "level_above_valence_band_eV": {"HSE06": 0.29, "DD-r²SCAN": 0.7, "HISS": 0.7, "r²SCAN": -0.4}, "distance_between_the_minima_u½Å": {"HSE06": 3.38, "DD-r²SCAN": 3.41, "HISS": 3.38, "r²SCAN": 2.59}, "longest_move_of_an_atom_Å": {"HSE06": 0.22, "DD-r²SCAN": 0.22, "HISS": 0.22, "r²SCAN": 0.19}, "part_of_each_relaxation_energy_from_ions_beyond_the_cell_eV": 0.21, "states": [{"charge": 2, "net_spin_μB": 1, "structure_in_HSE06": "One Na lies between the sites, with 6 O at 2.15 to 2.68 Å, 3 Zn at 2.54 to 2.77 Å and 1 S at 2.79 Å. One S lies 0.81 Å from a 4-fold site of O, with 1 O at 1.58 Å, 2 Zn at 2.39 to 2.43 Å and 1 Na at 2.79 Å. A 4-fold site of Zn is empty, 1.39 Å from the Na and 1.45 Å from the S. Those two atoms are 2.79 Å apart. Of the host's other atoms, these have drawn apart: Zn–O from 1.97 to 3.52 Å.", "relaxation_is_a_rough_one_from_an_extended_curve_in": "HSE06 and r²SCAN", "relaxation_energy_eV": {"HSE06": 0.8, "DD-r²SCAN": 0.86, "HISS": 0.98, "r²SCAN": 0.46}, "phonon_energy_meV": {"HSE06": 22, "DD-r²SCAN": 24, "HISS": 25, "r²SCAN": 15}, "Huang_Rhys_factor": {"HSE06": 29.0, "DD-r²SCAN": 31.0, "HISS": 34.0, "r²SCAN": 20.0}}, {"charge": 1, "net_spin_μB": 0, "structure_in_HSE06": "One Na lies between the sites, with 5 O at 2.15 to 2.72 Å, 2 Zn at 2.60 to 2.78 Å and 1 S at 2.66 Å. One S lies 0.72 Å from a 4-fold site of O, with 1 O at 1.69 Å, 2 Zn at 2.30 to 2.31 Å and 1 Na at 2.66 Å. A 4-fold site of Zn is empty, 1.23 Å from the Na and 1.45 Å from the S. Those two atoms are 2.66 Å apart. Of the host's other atoms, these have drawn apart: Zn–O from 1.97 to 3.38 Å.", "relaxation_energy_eV": {"HSE06": 0.96, "DD-r²SCAN": 1.03, "HISS": 1.1, "r²SCAN": 0.56}, "phonon_energy_meV": {"HSE06": 23, "DD-r²SCAN": 24, "HISS": 26, "r²SCAN": 20}, "Huang_Rhys_factor": {"HSE06": 35.0, "DD-r²SCAN": 37.0, "HISS": 38.0, "r²SCAN": 20.0}}], "electron_capture": {"reaction": "Na_Zn–S_O(+2) + e⁻ → Na_Zn–S_O(+1)", "centre": "attractive", "energy_released_eV": {"HSE06": 2.26, "DD-r²SCAN": 2.65, "HISS": 2.76, "r²SCAN": 1.66}, "Marcus's_barrier_eV": {"HSE06": 0.54, "DD-r²SCAN": 0.77, "HISS": 0.71, "r²SCAN": 0.64}, "emitted_light_eV": {"HSE06": 1.3, "DD-r²SCAN": 1.62, "HISS": 1.66, "r²SCAN": 1.1}, "its_width_at_0_K_eV": {"HSE06": 0.43, "DD-r²SCAN": 0.44, "HISS": 0.46, "r²SCAN": 0.38}, "doubts_on_the_cross_section": "An attractive centre often captures much faster through its hydrogen-like states.", "direct_multiphonon_cross_section_at_300_K_cm²": {"HSE06": 1.8e-20, "DD-r²SCAN": 1.3e-22, "HISS": 1.1e-22, "r²SCAN": 1.6e-19}, "its_range_among_the_hybrids_in_decades": 2.2, "in_HSE06": {"coupling_eV_per_u½Å": 0.0062, "coupling_taken_at": "Na_Zn–S_O(+2)", "Sommerfeld_factor_at_300_K": 18.0, "coefficient_at_300_K_cm³_per_s": 4.1e-13, "cross_section_cm²": {"150 K": 7.8e-22, "450 K": 1.7e-19}, "its_activation_energy_near_300_K_eV": 0.14}}, "hole_capture": {"reaction": "Na_Zn–S_O(+1) + h⁺ → Na_Zn–S_O(+2)", "centre": "repulsive", "energy_released_eV": {"HSE06": 0.29, "DD-r²SCAN": 0.7, "HISS": 0.7, "r²SCAN": -0.4}, "barrier_on_the_curves_eV": {"DD-r²SCAN": 0.01, "HISS": 0.02}, "Marcus's_barrier_eV": {"HSE06": 0.1, "DD-r²SCAN": 0.02, "HISS": 0.03, "r²SCAN": 0.4}, "absorbed_light_that_frees_the_carrier_eV": {"HSE06": 1.25, "DD-r²SCAN": 1.73, "HISS": 1.8, "r²SCAN": 0.16}, "direct_multiphonon_cross_section_at_300_K_cm²": {"HSE06": 3.3e-19, "DD-r²SCAN": 1.1e-17, "HISS": 5.2e-18}, "its_range_among_the_hybrids_in_decades": 1.5, "in_HSE06": {"coupling_eV_per_u½Å": 0.017, "coupling_taken_at": "Na_Zn–S_O(+2)", "Sommerfeld_factor_at_300_K": 0.0015, "coefficient_at_300_K_cm³_per_s": 2.9e-12, "cross_section_cm²": {"150 K": 7.5e-21, "450 K": 1.7e-18}, "its_activation_energy_near_300_K_eV": 0.12}}, "agreement_between_methods": {"the_level_lies": {"in the gap's lower half": "HSE06, DD-r²SCAN and HISS", "outside the gap": "r²SCAN"}, "the_lower_barrier_on_the_curves_is": {"the hole's": "HSE06, DD-r²SCAN and HISS", "the electron's": "r²SCAN"}, "the_electron's_capture_is": {"inverted": "HSE06, DD-r²SCAN, HISS and r²SCAN"}, "the_hole's_capture_is": {"not inverted": "HSE06, DD-r²SCAN, HISS and r²SCAN"}, "range_of_λ_among_the_hybrids_as_percent_of_its_mean": 17}, "atoms_in_HSE06": {"orbital_that_takes_the_carrier": "By Löwdin's projections at x = 0.5 and one k-point, which can make like atoms differ, it has 51% on S1 (mostly p), 17% on O1 (mostly p) and 5% on O2 (mostly p), and 2% on the half of the atoms that is furthest from the defect.", "bonds_and_near_distances_that_change_most_Å_from_+2_to_+1": ["O5–Na1 2.642 → 2.835", "O4–Na1 2.545 → 2.724", "Zn5–O1 2.215 → 2.089", "Zn4–Na1 2.682 → 2.808", "Na1–S1 2.785 → 2.663", "Zn2–S1 2.430 → 2.309"], "columns": "atom | place at x = 0, in Å from the defect's middle | move to x = 1, in Å | moments at x = 0 and 1, in μB | Bader charges likewise", "nearest_atoms": ["Na1 | -1.05 0.72 0.54 | 0.22 0.00 0.03 | 0.01 0.00 | 0.85 0.85", "S1 | 0.93 -0.86 -0.61 | 0.09 0.05 0.04 | 0.53 0.00 | 0.51 -0.06", "O1 | -0.63 -1.06 -0.76 | -0.03 0.03 0.03 | 0.20 0.00 | -1.25 -1.22", "O2 | 0.10 0.14 2.25 | -0.03 0.04 0.18 | 0.04 0.00 | -1.31 -1.33", "O3 | 0.05 2.19 -0.62 | -0.01 0.10 -0.02 | 0.02 0.00 | -1.31 -1.32", "Zn1 | 1.72 -2.96 0.23 | -0.01 0.07 -0.08 | 0.03 0.00 | 1.24 1.22", "Zn2 | 1.71 -0.73 -2.91 | -0.01 -0.07 0.13 | 0.03 0.00 | 1.25 1.22", "O4 | -3.06 0.15 1.99 | -0.01 -0.01 0.02 | 0.00 0.00 | -1.31 -1.31", "Zn3 | -1.49 3.18 0.03 | -0.04 0.00 0.01 | 0.00 0.00 | 1.29 1.29", "O5 | -3.08 2.03 -0.53 | -0.01 0.01 -0.01 | 0.00 0.00 | -1.30 -1.30", "Zn4 | -3.69 0.39 0.20 | 0.10 -0.02 -0.01 | 0.00 0.00 | 1.24 1.24", "Zn5 | -1.44 -0.80 -2.80 | 0.06 -0.01 0.13 | 0.00 0.00 | 1.32 1.32", "O6 | 1.73 -2.65 -3.19 | 0.01 -0.05 -0.06 | 0.05 0.00 | -1.28 -1.30"]}, "curves_in_HSE06": {"columns": "x | Q in u½Å | the cell's energy in eV above its own minimum, of Na_Zn–S_O(+2) | of Na_Zn–S_O(+1). Brackets mark a point that the curve leaves out, as one charge's electrons are changing their state there or before it, and a dash one that wasn't obtained.", "points": ["-1.75 | -5.91 | 2.624 | (5.547)", "-1.32 | -4.47 | 1.421 | (4.084)", "-0.90 | -3.03 | 0.620 | 2.755", "-0.46 | -1.57 | 0.157 | 1.626", "0.00 | 0.00 | 0.000 | 0.751", "0.25 | 0.84 | 0.042 | 0.421", "0.50 | 1.69 | 0.159 | 0.186", "0.75 | 2.53 | 0.339 | 0.047", "1.00 | 3.38 | (0.553) | 0.000", "1.43 | 4.84 | (0.863) | 0.140", "1.90 | 6.41 | – | 0.602", "2.37 | 7.99 | – | 1.404", "2.85 | 9.63 | – | 2.606"]}, "host_crystal": {"primitive_cell_Å": ["3.2354 0.0000 0.0000", "-1.6177 2.8020 0.0000", "0.0000 0.0000 5.2115"], "supercell_matrix": [[2, 4, -1], [1, -3, -1], [-4, -3, -1]], "nearest_image_Å": 12.4, "means_over_directions_in_r²SCAN": {"optical_permittivity": 4.36, "static_permittivity": 9.08, "mean_longitudinal_optical_phonon_meV": 70}, "masses_of_one_band_and_valley_in_HSE06": {"electron": {"density_of_states": 0.25, "harmonic_mean": 0.25}, "hole": {"density_of_states": 1.7, "harmonic_mean": 0.7}}}, "notes_on_the_results": {"notes_with_values_in_HSE06_unless_they_name_another_method": ["In Na_Zn–S_O(+2), Na has left its site.", "Na_Zn–S_O(+2) is never the lowest charge (a negative U), by at least 0.52 eV: +3 and +1 are equal at 0.80 eV from the valence band's edge.", "In Na_Zn–S_O(+1), Na has left its site.", "In r²SCAN the level lies outside the gap, so one of the two charges would give up its carrier to a band."]}, "run_times": ["HSE06 relaxation and search for lower electronic states in our DFT code, 3 runs (140 atoms): 22 to 30 s each on one H100.", "HSE06 in our DFT code: both charges' relaxations, the points of both curves, and the searches for lower electronic states (140 atoms): 172 s on one H100.", "HSE06 relaxation of the perfect supercell, and band edges in the primitive cell, in our DFT code (140 atoms): 13 s on one H200.", "HSE06 electron–phonon couplings with the band edges in our DFT code (140 atoms): 109 s on one H100.", "DD-r²SCAN in our DFT code: both charges' relaxations, the points of both curves, and the searches for lower electronic states (140 atoms): 277 s on one H100.", "DD-r²SCAN relaxation of the perfect supercell, and band edges in the primitive cell, in our DFT code (140 atoms): 17 s on one H200.", "HISS in our DFT code: both charges' relaxations, the points of both curves, and the searches for lower electronic states (140 atoms): 332 s on one H100.", "HISS relaxation of the perfect supercell, and band edges in the primitive cell, in our DFT code (140 atoms): 26 s on one H200.", "r²SCAN in our DFT code: both charges' relaxations, the points of both curves, and the searches for lower electronic states (140 atoms): 866 s on 32 vCPUs (AMD EPYC 9755).", "r²SCAN relaxation of the perfect supercell, and band edges in the primitive cell, in our DFT code (140 atoms): 12 s on 32 vCPUs (AMD EPYC)."]}